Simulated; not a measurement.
{"formula": "Co5Al", "space_group": "Cmmm", "property": "magnetic moments under pressure", "method": {"name": "r²SCAN, from cells of slightly less and more volume with the shape and atoms relaxed, at 0 K", "program": "dft", "known_error": "In our tests of r²SCAN on three strongly magnetic metals, the net moment's fall with pressure was within 12% of the measured one in two of them, but three times too small in YFe₂, and in 29 crystals whose d ln m/d ln V was 1 or more, another meta-GGA found no magnetic order in half, and typically differed by a factor of two in the rest."}, "notes": ["The remaining notes are on the crystal's structure and ground state.", "r²SCAN puts the magnetic metals Cr, Fe and Co too low in energy beside many of their compounds, so one that has been made can seem unstable, most of all where that element is among its competing phases.", "r²SCAN can give a metal moments that are too large, or that the real one lacks, and can choose the wrong order."], "structure": {"cell": {"a": 2.833, "b": 12.013, "c": 3.975}, "sites": [["Co", "2a", 0, 0, 0], ["Co", "4i", 0, 0.3336, 0], ["Co", "4j", 0, 0.1694, 0.5], ["Al", "2c", 0.5, 0, 0.5]], "relaxed_in": "r²SCAN", "starting_structure": "a calculated one from the Alexandria database"}, "values": {"log_moment_slope_with_log_volume": 0.48, "hydrostatic_bulk_modulus_GPa": 189}, "ground_state": {"method": "r²SCAN", "program": "dft", "energy_above_hull_meV_per_atom": 32, "magnetic_order": "ferromagnetic"}, "notes_on_the_results": {"notes": ["With 2% less and more volume (steps of 0.02 in ln V), and the shape and atoms relaxed, in the same magnetic order, the pressure changes by +3.96 and −3.61 GPa, which is a bulk modulus of 189 GPa. Each 1% of volume changes a by 0.32%, b by 0.34% and c by 0.34%.", "The integral of the spin density's size, which is 1.70 μB per atom, changes by −0.98% when squeezed and by +0.92% when stretched, so d ln m/d ln V is 0.48. The net moment changes by −0.073 and +0.066 μB per formula unit.", "The remaining notes are on the crystal's structure and ground state.", "The crystal's relaxation began in space group Amm2 with 6 atoms in the primitive cell, and ended within 0.03 Å of the higher symmetry of space group Cmmm."]}, "run_times": {"this_property": ["r²SCAN relaxation in a fixed cell, 8 runs (6 atoms, 1,280 k-points, spin-polarised): from 13 s (2 steps) to 30 s (1 step) on 16 vCPUs, summing to 2.4 min."]}}